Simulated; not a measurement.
{"formula": "MnF2", "space_group": "Pnma", "property": "refractive index and optical absorption", "method": {"name": "r²SCAN+U by independent particles, moved to HSE06's gap, without excitons, local fields, phonons or spin–orbit coupling", "program": "dft", "known_error": "We have no test on magnets, and in our tests on 54 other crystals with direct gaps over 1.2 eV, it missed the refractive index measured below the gap by 3% on average."}, "notes": ["In a magnet one shift for all transitions is crude, and those within an ion's own shell, which colour many such crystals, are missing.", "The onsets share the error of HSE06's gap. We have no test on such salts of divalent manganese, and in our tests on ten ionic halides without moments, to which it gave 4 to 6 eV, HSE06 was 1.1 to 2.6 eV narrower than the measured band gap.", "The remaining notes are on the crystal's structure and ground state.", "In our tests on five chlorides and bromides, the gap in r²SCAN with a U was up to 1.5 eV too narrow. We have tested no fluoride, whose gap may be several eV too narrow.", "r²SCAN+U can choose the wrong magnetic order, or give one to a crystal that really has none."], "caution": "The crystal's structure or ground state is in some doubt; see the notes after the results.", "values": {"refractive_index_at_long_wavelengths": 1.59, "electronic_permittivity": 2.52, "refractive_index_at_589_nm": 1.6, "birefringence_at_long_wavelengths": 0.005, "birefringence_at_589_nm": 0.005, "abbe_number": 73, "onset_of_direct_absorption_at_1_per_μm_eV": 6.45, "onset_above_band_gap_eV": 1.0, "onset_of_direct_absorption_at_10_per_μm_eV": 7.42, "direct_absorption_at_589_nm_per_μm": 0, "efficiency_of_an_ideal_solar_cell_0.5_μm_thick_by_direct_absorption_percent": 0.0}, "measured": ["Measured on MnF2 (rutile, P42/mnm): electronic permittivity 2.25 (single crystal, along c, infrared reflectivity).", "Measured on MnF2 (P42/mnm): refractive index 1.4 (single crystal, at 6000 nm).", "Measured on MnF2 (rutile, P42/mnm): refractive index 1.476 (single crystal).", "Measured on MnF2 (P42/mnm): size of the birefringence 0.029 (at 632 nm)."], "structure": {"cell": {"a": 5.573, "b": 3.464, "c": 6.693}, "sites": [["Mn", "4c", 0.2439, 0.25, 0.1008], ["F", "4c", 0.1376, 0.25, 0.415], ["F", "4c", 0.5077, 0.25, 0.6551]], "relaxed_in": "r²SCAN+U (U = 1.7 eV on Mn)", "starting_structure": "a calculated one from the Materials Cloud three-dimensional crystals database, as copied in the data set Massive Atomic Diversity"}, "ground_state": {"method": "r²SCAN+U", "program": "dft", "energy_above_hull_meV_per_atom": 57, "magnetic_order": "antiferromagnetic"}, "notes_on_the_results": {"notes": ["Every transition is moved up by 1.12 eV, which makes the least direct gap 5.45 eV, as in HSE06. That is also its band gap.", "The transition across r²SCAN+U's least direct gap, at Γ, is forbidden or nearly so: its Kane energy 2|p|²/m is under 0.01 eV. The first transition at that point whose mean Kane energy is 1 eV or more lies 2.28 eV higher.", "Direct absorption that is under 1 per μm, but can still matter in a thick piece, begins at the least direct gap of 5.45 eV.", "Some polarisation reaches 1 per μm at 6.38 eV, and at 6.52 eV all of them do, a spread of 0.14 eV. By axis, it is first reached at 6.38 eV along a, 6.52 eV along b and 6.50 eV along c.", "Up to 12 eV, the mean ε₂, smoothed, has peaks of 1.2 at 8.4 eV and 3.1 at 10.4 eV.", "The remaining notes are on the crystal's structure and ground state.", "The crystal lies 57 meV per atom above another structure of this formula, a measured one (COD 9007535) in space group P4_2/mnm."]}, "run_times": {"this_property": ["HSE06 single point with band energies (12 atoms, 54 k-points, bands at 6 k-points, spin-polarised): 34 s on 16 vCPUs (AMD EPYC).", "r²SCAN+U single point with independent-particle optics, 2 runs (12 atoms, 280 k-points, spin-polarised): 30 s (1 k-point for the optics, 40 empty bands) and 4.0 min (52 empty bands) on 16 vCPUs (AMD EPYC).", "Together these used 82 vCPU-minutes."]}}